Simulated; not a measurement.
{"formula": "Ba4N2BrCl", "space_group": "R-3m", "property": "electric field gradients and quadrupole couplings", "method": {"name": "r²SCAN+rVV10", "program": "dft", "known_error": "In our tests on 74 crystals, 83 quadrupole couplings of various elements lay typically 10% from the measured ones, and within 25% four times in five, though small ones can be far off."}, "notes": ["The gradients are for atoms at rest. Vzz is the tensor's principal value of largest size. A coupling is the size of eQVzz/h, for the isotope's tabulated quadrupole moment Q (Stone, IAEA, INDC(NDS)-0833, 2021). A site's number counts its element's sites in the structure's order.", "The remaining notes are on the crystal's structure and ground state.", "The gap in r²SCAN+rVV10 is typically 20 to 30% too narrow, by our tests."], "values": {"sites": {"Ba1": {"Vzz_1e21_V_per_m2": 0.11, "asymmetry": 0.0, "isotope": "137Ba", "quadrupole_coupling_size_MHz": 0.629, "highest_NQR_line_MHz": 0.314}, "Ba2": {"Vzz_1e21_V_per_m2": -0.72, "asymmetry": 0.0, "isotope": "137Ba", "quadrupole_coupling_size_MHz": 4.11, "highest_NQR_line_MHz": 2.05}, "N": {"Vzz_1e21_V_per_m2": 0.89, "asymmetry": 0.0, "isotope": "14N", "quadrupole_coupling_size_MHz": 0.44, "highest_NQR_line_MHz": 0.33}, "Br": {"Vzz_1e21_V_per_m2": 5.1, "asymmetry": 0.0, "isotope": "79Br", "quadrupole_coupling_size_MHz": 38.1, "highest_NQR_line_MHz": 19.0}, "Cl": {"Vzz_1e21_V_per_m2": 1.07, "asymmetry": 0.0, "Vzz_axis": "along c", "isotope": "35Cl", "quadrupole_coupling_size_MHz": 2.11, "highest_NQR_line_MHz": 1.06}}}, "structure": {"cell": {"a": 4.092, "c": 46.367}, "sites": [["Ba", "6c", 0, 0, 0.1168], ["Ba", "6c", 0, 0, 0.3869], ["N", "6c", 0, 0, 0.2482], ["Br", "3a", 0, 0, 0], ["Cl", "3b", 0, 0, 0.5]], "relaxed_in": "r²SCAN+rVV10", "starting_structure": "a guess, made by putting other elements into another crystal's structure, and relaxing or resizing it with learned potentials"}, "ground_state": {"method": "r²SCAN+rVV10", "program": "dft", "energy_above_hull_meV_per_atom": 4, "magnetic_order": "none"}, "notes_on_the_results": {"notes": ["By Löwdin's projections, Cl's p orbital along the axis of Vzz holds 1.80 electrons, and the two across it 1.83 each on average. These counts move charge from anions to cations, so they compare only between sites with like neighbours, and to about 0.03 electron. In our tests an imbalance of under 0.2 electron followed the gradient poorly."]}, "run_times": {"this_property": ["r²SCAN+rVV10 single point with electric field gradients (8 atoms, 196 k-points): 32 s on 4 vCPUs (Intel Xeon).", "r²SCAN+rVV10 single point (8 atoms, 196 k-points): 20 s on 4 vCPUs (Intel Xeon).", "Together these used 3.5 vCPU-minutes."]}}